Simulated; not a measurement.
{"formula": "Sr2UN3", "space_group": "Fddd", "property": "band gap", "method": {"name": "HSE06, without phonons or spin–orbit coupling", "program": "dft", "known_error": "We have no test on such magnets, and in our tests on four magnetic dioxides of actinides HSE06 missed the measured gap by 0.3 eV on average."}, "notes": ["Spin–orbit coupling, which is left out, splits a partly filled f shell, and may change this gap markedly.", "The remaining notes are on the crystal's structure and ground state.", "A partly filled 5f shell has several states in r²SCAN, and a calculation can end in one that is up to 0.1 eV per atom above the lowest, with another gap and another ranking of the magnetic orders. In our tests against measurement, r²SCAN bound U₂N₃ too strongly, by 0.12 to 0.15 eV per atom, though it had UN's formation energy right.", "The ground state's moments on uranium are the spins alone, without the orbital moments that spin–orbit coupling brings. The real moments on uranium, and their order, may be quite different, or they may vanish.", "r²SCAN puts the filled 5f levels of uranium too high and the empty ones too low, so the real gap may be much wider than r²SCAN's.", "r²SCAN can choose the wrong magnetic order, or give one to a crystal that really has none."], "values": {"band_gap_eV": 2.19, "gap_type": "direct", "valence_top_at": "Γ", "conduction_bottom_at": "Γ", "least_direct_gap_eV": 2.19, "band_gap_with_spin_orbit_eV": null}, "structure": {"origin_choice": 2, "cell": {"a": 7.291, "b": 10.301, "c": 21.591}, "sites": [["Sr", "16g", 0.125, 0.125, 0.0428], ["Sr", "16g", 0.125, 0.125, 0.374], ["U", "16g", 0.125, 0.125, 0.5413], ["N", "16e", 0.4246, 0.125, 0.125], ["N", "32h", 0.1014, 0.3521, 0.7184]], "relaxed_in": "r²SCAN", "starting_structure": "a guess, made by putting other elements into another crystal's structure, and relaxing or resizing it with learned potentials"}, "ground_state": {"method": "r²SCAN", "program": "dft", "energy_above_hull_meV_per_atom": 0, "band_gap_eV": 0.72, "band_gap_with_spin_orbit_eV": 0.6, "magnetic_order": "antiferromagnetic"}, "notes_on_the_results": {"notes": ["HSE06 with spin–orbit coupling isn't set up here for magnets. The change that the coupling makes in r²SCAN would leave a gap of 2.07 eV, but what it does to this partly filled shell there needn't hold in HSE06."]}, "run_times": {"this_property": ["HSE06 single point with band energies, 2 runs (24 atoms, 25 k-points, bands at 4 k-points, spin-polarised): 7.7 to 8.6 min each on 16 vCPUs.", "PBEsol+U single point, 2 runs (24 atoms, 9 k-points, spin-polarised): 43 to 53 s each on 4 vCPUs (AMD EPYC).", "PBEsol+U search for the lowest filling of the orbitals (24 atoms, 9 k-points, spin-polarised, light settings): 44 s on 4 vCPUs (AMD EPYC).", "Together these used 4.5 vCPU-hours."]}}